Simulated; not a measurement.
{"formula": "Sc3CuAu2", "space_group": "P4/mmm", "property": "Bader charges", "method": {"name": "r²SCAN, with Bader's analysis of the density", "program": "our DFT code", "known_error": "In our tests on over 100 crystals, our DFT code's and VASP's mean charges of an element differed by 0.01 e in the median, and by about 0.3 e at most, in perchlorates, where our DFT code's match a calculation with all the electrons."}, "notes": ["Sites are numbered by element in the order of the structure's list, and are given only where an element's atoms differ by 0.05 e or more.", "A Bader charge is not an oxidation state: in a salt it's usually smaller, and in an alloy it also counts how the atoms share the space.", "Our own script averages the atoms' charges, and gives any maximum of the density on a bond between two like atoms of a non-metal or metalloid to those atoms.", "Electrons between the atoms, as in an electride, count as an atom's unless the density has a maximum there.", "The values leave out spin–orbit coupling."], "structure": {"cell": {"a": 3.34, "c": 10}, "sites": [["Sc", "1a", 0, 0, 0], ["Sc", "2g", 0, 0, 0.3433], ["Cu", "1d", 0.5, 0.5, 0.5], ["Au", "2h", 0.5, 0.5, 0.1718]], "relaxed_in": "r²SCAN", "starting_structure": "a calculated one from the Alexandria database"}, "values": {"mean_charges_e": {"Sc": 1.6, "Cu": -1.45, "Au": -1.68}, "charges_of_unlike_sites_e": {"Sc1": 1.66, "Sc2": 1.57}, "mean_basin_volumes_Å3": {"Sc": 11.2, "Cu": 22.7, "Au": 27.6}}, "ground_state": {"method": "r²SCAN", "program": "our DFT code", "energy_above_hull_meV_per_atom": 10, "magnetic_order": "none"}, "run_times": {"this_property": ["Our DFT code, r²SCAN single point with Bader charges (6 atoms, 768 k-points): 14 s on 4 vCPUs (AMD EPYC)."]}}